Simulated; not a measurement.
{"formula": "PdTe2Se4I2", "space_group": "P-1", "property": "relaxed structure and formation energy", "method": {"name": "r²SCAN+rVV10", "program": "dft", "known_error": "On crystals of molecules or chains in our tests, it missed measured formation enthalpies by 0.07 eV per atom and volumes by 3% on average. Its competing phases and elements may have used any of our builds. Put on one zero, their energies agreed within 0.13 meV per atom in nine of ten, but about one magnetic run in fifty ended in another state."}, "notes": ["The values with spin–orbit coupling rest on a further run, with no atom moved. All the others leave it out.", "The hull is built from a list of measured and predicted phases of these elements, in the same method. Most of those were relaxed by a learned potential and then loosely by DFT, which in a few left the potential's cell as it was.", "In our tests the cohesive energies of 22 transition metals missed by 0.4 eV per atom on average, and a compound carries its elements' errors in proportion.", "A label such as Se1 counts that element's sites, in the structure's order.", "Our list of phases has no other structure of this formula, so none was compared.", "Without spin–orbit coupling, a narrow gap in r²SCAN+rVV10 of a compound of Sb, Te, Hg or Tl can be too wide as well as too narrow."], "caution": "Some of these results are doubtful; see the notes after them.", "values": {"formation_energy_eV_per_atom": -0.128, "energy_above_hull_meV_per_atom": 23, "cohesive_energy_eV_per_atom": 2.7, "band_gap_eV": 1.0, "gap_is_direct": false, "least_direct_gap_eV": 1.01, "density_g_per_cm3": 5.53, "volume_Å3_per_atom": 31.08, "magnetic_order": "none", "formation_energy_with_spin_orbit_eV_per_atom": -0.122, "band_gap_with_spin_orbit_eV": 0.98, "least_direct_gap_with_spin_orbit_eV": 0.98, "dimensions_of_bonding": 1, "is_polar": false, "nearest_neighbours_Å": {"Se–Se": 2.37, "Pd–Te": 2.57, "Pd–I": 2.64}, "neighbours": {"Pd": "2 Te at 2.57 Å and 4 I (2 at 2.64 and 2 at 3.62 Å) [PdTe₂I₂ square, angles 84 to 96°]", "Te": "1 Pd at 2.57 Å and 2 Se at 2.58 Å", "Se1": "1 Se at 2.37 Å and 1 Te at 2.58 Å (Se–Se–Te 99°)", "Se2": "1 Se at 2.37 Å and 1 Te at 2.58 Å (Se–Se–Te 96°)", "I": "2 Pd at 2.64 and 3.62 Å (92° apart)"}, "shortest_distances_of_other_pairs_Å": {"Pd–Se": 3.84}, "lowest_mixture_of_other_formulas": [{"formula": "PdTeSe", "space_group": "P3m1", "share_of_atoms": 0.333, "formation_energy_eV_per_atom": -0.34, "structure_is_from": "the Materials Project"}, {"formula": "TeI4", "space_group": "Pnma", "share_of_atoms": 0.278, "formation_energy_eV_per_atom": -0.13, "structure_is_from": "the Materials Project"}, {"formula": "Se", "share_of_atoms": 0.222}, {"formula": "TeSe2", "space_group": "C2", "share_of_atoms": 0.167, "formation_energy_eV_per_atom": -0.014, "structure_is_from": "the Materials Project"}], "energy_above_that_mixture_meV_per_atom": 23}, "structure": {"cell": {"a": 4.576, "b": 7.963, "c": 8.562, "alpha": 65.32, "beta": 87.27, "gamma": 80.73}, "sites": [["Pd", "1a", 0, 0, 0], ["Te", "2i", 0.1846, 0.7291, 0.2883], ["Se", "2i", 0.0569, 0.5209, 0.7544], ["Se", "2i", 0.1602, 0.2129, 0.4865], ["I", "2i", 0.4126, 0.8294, 0.8668]], "relaxed_in": "r²SCAN+rVV10", "before_relaxation": {"source": "a calculated one, made by putting other elements into a structure from the Materials Project or the Crystallography Open Database and relaxing it with the learned potential PET-OMat", "space_group": "P-1", "cell": {"a": 5.362, "b": 8.56, "c": 8.898, "alpha": 62.37, "beta": 75.57, "gamma": 85.78}, "sites": [["Pd", "1a", 0, 0, 0], ["Te", "2i", 0.1814, 0.7495, 0.2478], ["Se", "2i", 0.0621, 0.5108, 0.7423], ["Se", "2i", 0.1086, 0.2511, 0.4689], ["I", "2i", 0.3821, 0.9197, 0.8008]]}}, "notes_on_the_results": {"notes": ["DFT reaches this structure both by itself and after a learned potential has taken the relaxation's first steps. No distortion of lower symmetry was looked for, except any that an order of spins or orbitals brings, so the crystal may be unstable against one.", "The crystal's relaxation moved far from the starting structure.", "Through its 4 I, Pd shares edges with 2 Pd. That count leaves out Te and Se.", "The strongest bonds, judged by their lengths, form chains, and the shortest contact between those is Se–I at 3.61 Å.", "The formation energy is relative to fcc Pd (ferromagnetic in r²SCAN+rVV10, unlike the real metal; the moments lower that metal by about 10 meV per Pd atom), trigonal Te, trigonal Se and solid I₂.", "No moments survive from a start with parallel spins.", "The band gap is indirect, from a point near k = (0.38, 0.54, 0.6) to the zone-boundary point k = (0.5, 0.5, 0.5). At their nearest, the two edges' k-points lie 0.19 Å⁻¹ apart. The least direct gap lies at the zone-boundary point k = (0.5, 0.5, 0.5). Here k is in the reciprocal axes of the conventional cell."]}, "run_times": {"relaxation_and_ground_state": ["r²SCAN+rVV10 single point (9 atoms, 45 k-points, spin-polarised): 10 s on 16 vCPUs (AMD EPYC).", "r²SCAN+rVV10 single point, 2 runs (9 atoms): 11 s (30 k-points) and 28 s (36 k-points, spin-polarised) on 4 vCPUs (Intel Xeon).", "r²SCAN+rVV10 relaxation, 4 runs (9 atoms): from 17 s (24 k-points, 8 steps) to 75 s (45 k-points, 12 steps) on 4 vCPUs (Intel Xeon), summing to 2.5 min.", "r²SCAN+rVV10 relaxation (9 atoms, 160 k-points, 2 steps): 3 s on one H100 GPU.", "r²SCAN+rVV10 single point with band energies, 3 runs (9 atoms, 45 k-points): from 10 s (bands at 30 k-points) to 21 s (bands at 76 k-points) on 4 vCPUs, summing to 51 s.", "r²SCAN+rVV10 single point with band energies (9 atoms, 45 k-points, bands at 15 k-points): 5 s on 16 vCPUs (AMD EPYC).", "r²SCAN+rVV10+SOC single point with band energies (9 atoms, 30 k-points, bands at 15 k-points): 16 s on 16 vCPUs (Intel Xeon).", "Together these used 24 vCPU-minutes and 3 s of an H100."]}}